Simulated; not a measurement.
{"formula": "Sr2AgBi2", "space_group": "C2/m", "property": "band gap", "method": {"name": "HSE06, without phonons or spin–orbit coupling, but for the values that name the coupling", "program": "dft", "known_error": "In our tests HSE06 closed several narrow gaps, of up to 0.3 eV, and an optical one of 0.75 eV. A zero can also be false where the real crystal has a lower symmetry."}, "structure": {"cell": {"a": 12.423, "b": 4.826, "c": 11.767, "beta": 114.99}, "sites": [["Sr", "4i", 0.0177, 0, 0.3479], ["Sr", "4i", 0.1743, 0, 0.1053], ["Ag", "4i", 0.3012, 0, 0.6608], ["Bi", "4i", 0.3355, 0, 0.4125], ["Bi", "4i", 0.4609, 0, 0.1193]], "relaxed_in": "r²SCAN+rVV10", "starting_structure": "a calculated one from the Alexandria database"}, "values": {"band_gap_eV": 0.0, "band_gap_with_spin_orbit_eV": 0.0}, "ground_state": {"method": "r²SCAN+rVV10", "program": "dft", "energy_above_hull_meV_per_atom": 71, "band_gap_eV": 0.0, "band_gap_with_spin_orbit_eV": 0.0, "magnetic_order": "none"}, "notes_on_the_results": {"notes": ["The valence and conduction bands overlap, by at least 0.56 eV.", "When HSE06 is made self-consistent with spin–orbit coupling, any gap is still under 0.05 eV.", "The remaining notes are on the crystal's structure and ground state.", "Spin–orbit coupling takes the ground state's density of states at the Fermi level from 0.14 to 0.20 per eV per atom."]}, "run_times": {"this_property": ["HSE06 single point with band energies (10 atoms, 54 k-points, bands at 10 k-points): 33 s on 16 vCPUs (AMD EPYC).", "HSE06+SOC single point with band energies (10 atoms, 54 k-points, bands at 3 k-points): 2.8 min on 32 vCPUs (AMD EPYC).", "Together these used 98 vCPU-minutes."]}}